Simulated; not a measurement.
{"material": "amorphous Al₀.₅Ta₀.₅O₁.₄₅N₀.₃₆ on InP", "family": "amorphous insulators on silicon, germanium and other cubic channels", "design": {"channel": "InP", "host": "Al", "guest": "Ta", "share": 0.5, "nitrogen": 0.2}, "what": "one periodic stack of amorphous Al₀.₅Ta₀.₅O₁.₄₅N₀.₃₆ and InP(001), with two interfaces", "formula": "Al27In48Ta27N22O87P40", "method": "A stack is periodic, with two abrupt interfaces on InP(001), and has no native oxide, interlayer, hydrogen or fixed charge. Both of the channel's faces end in In. The insulator has just enough extra anions to take the electrons of the faces' cut bonds. The insulator was melted and quenched between the faces by the learned potential PET-MAD, with every mass set to 25 u, under restraints that keep the channel whole, its back bonds free of anions, the anions apart and the film unpolarised. Then r²SCAN relaxed it for up to about eight steps at one k-point, with the channel's inner planes held, and lined up the two sides by the potentials at their atoms. The insulator's edges are medians over 6 cells of the glass alone, which PET-MAD quenched and r²SCAN relaxed. They are from PBE0 with 1/ε∞ of exact exchange, in one snapshot of PET-MAD's zero-point and 300 K vibrations. The channel's edges are HSE06's at r²SCAN's lattice, with the valence edge raised as spin–orbit coupling raises r²SCAN's. The code is our DFT code, but for the channel's lattice and spin–orbit shift and the glass's ε∞, which are VASP's.", "check_against_measurements": {"summary": "This method failed its check, against internal photoemission from one group on 12 channels and photoemission from seven groups on silicon. Between channels, a change in the insulator's conduction edge over the channel's valence edge was 0.68 eV off (root mean square), where 0.5 was allowed and predicting no change gives 0.70. A change of insulator was 0.69 eV off for electrons, against 0.64, and 0.87 for holes, against 0.92. Without silica, both were about twice as far off as predicting no change. Against internal photoemission, the conduction edges of insulators other than silica lay 0.5 eV too low on silicon, on average, and 0.5 eV too high on germanium. Barriers for holes were 0.7 eV too high on average, and Al₂O₃'s and HfO₂'s on silicon 0.9 to 2.3 eV too high. Nine of the alloy channels weren't compared, SiGe among them. The channel's gap, which the barrier for electrons subtracts, is unchecked, as are the density, the permittivity and the bonds.", "properties": {}}, "caveats": ["The potential feels no long-range field, and it sets where the ions near the interface end up, and so the interface's dipole. Melting eight pairs again in r²SCAN moved their mean barriers by up to 0.7 eV, and the standard errors leave that out.", "A stack has a gap if r²SCAN gives it over 0.3 eV at its one k-point. The others are averaged in, and the mean is unsound if they are the majority.", "By our own rule, a cell is partly crystallised if its cations' strongest Bragg peak is over half a perfect crystal's. Glassy ones have 0.15 to 0.4 of it, and some lie between.", "The hybrid's gaps of these glasses can miss those of real films by about 2 eV either way. Silica's is 9.9 eV against a measured 8.9 (Afanas'ev and Stesmans, 2000)."], "against_photoemission": "This very pair wasn't compared. In the check's Al₂O₃ on InP, the insulator's conduction edge over the channel's valence edge is within 0.1 eV of one group's measured value, and the barrier for holes is 1.08 eV above what follows from that group's gap of the insulator. Nitrogen moves the valence edge, and this design may miss by another amount.", "this_stack": {"electron_barrier_ev": 1.876, "hole_barrier_ev": 1.561, "r2scan_gap_at_one_k_point_ev": 1.557}, "mean_of_all_stacks": {"electron_barrier_ev": 1.819, "hole_barrier_ev": 1.62, "percent_with_a_gap": 100.0}, "partly_crystallised": false, "strongest_bragg_peak_of_the_cations": 0.275, "mean_atom_of_the_channel_faces": {"bonds_to_insulator_anions": 2.375, "bonds_to_insulator_cations": 0.438, "bonds_along_the_face": 0.0, "share_with_under_four_bonds": 0.062}, "largest_force_left_ev_angstrom": 0.065, "quench_ps": 13.8, "structure_from_learned_potential": {"lattice_angstrom": [[11.81, 0.0, 0.0], [0.0, 11.81, 0.0], [0.0, 0.0, 32.763]], "sites_fractional": [["In", 0.0099, 0.0277, 0.4375], ["In", 0.2382, 0.251, 0.4363], ["In", 0.0095, 0.5032, 0.4506], ["In", 0.2331, 0.72, 0.4573], ["In", 0.4813, 0.9968, 0.4537], ["In", 0.7551, 0.2779, 0.4676], ["In", 0.5355, 0.4929, 0.4582], ["In", 0.7708, 0.7759, 0.4633], ["P", 0.1217, 0.3896, 0.3974], ["P", 0.3817, 0.128, 0.4034], ["P", 0.1304, 0.8708, 0.4077], ["P", 0.3819, 0.6199, 0.4103], ["P", 0.6397, 0.3739, 0.4061], ["P", 0.8546, 0.1403, 0.4072], ["P", 0.6244, 0.8741, 0.411], ["P", 0.8724, 0.6308, 0.4113], ["In", 0.9933, 0.249, 0.3602], ["In", 0.2505, 0.9982, 0.3601], ["In", 0.9988, 0.7496, 0.3621], ["In", 0.2612, 0.5112, 0.3594], ["In", 0.5084, 0.2571, 0.3603], ["In", 0.7446, 0.9994, 0.3626], ["In", 0.5005, 0.7487, 0.3635], ["In", 0.7556, 0.506, 0.3615], ["P", 0.125, 0.125, 0.3154], ["P", 0.375, 0.375, 0.3154], ["P", 0.125, 0.625, 0.3154], ["P", 0.375, 0.875, 0.3154], ["P", 0.625, 0.125, 0.3154], ["P", 0.875, 0.375, 0.3154], ["P", 0.625, 0.625, 0.3154], ["P", 0.875, 0.875, 0.3154], ["In", 0.0, 0.0, 0.2703], ["In", 0.25, 0.25, 0.2703], ["In", 0.0, 0.5, 0.2703], ["In", 0.25, 0.75, 0.2703], ["In", 0.5, 0.0, 0.2703], ["In", 0.75, 0.25, 0.2703], ["In", 0.5, 0.5, 0.2703], ["In", 0.75, 0.75, 0.2703], ["P", 0.125, 0.375, 0.2253], ["P", 0.375, 0.125, 0.2253], ["P", 0.125, 0.875, 0.2253], ["P", 0.375, 0.625, 0.2253], ["P", 0.625, 0.375, 0.2253], ["P", 0.875, 0.125, 0.2253], ["P", 0.625, 0.875, 0.2253], ["P", 0.875, 0.625, 0.2253], ["In", 0.0, 0.25, 0.1802], ["In", 0.25, 0.0, 0.1802], ["In", 0.0, 0.75, 0.1802], ["In", 0.25, 0.5, 0.1802], ["In", 0.5, 0.25, 0.1802], ["In", 0.75, 0.0, 0.1802], ["In", 0.5, 0.75, 0.1802], ["In", 0.75, 0.5, 0.1802], ["P", 0.125, 0.125, 0.1352], ["P", 0.375, 0.375, 0.1352], ["P", 0.125, 0.625, 0.1352], ["P", 0.375, 0.875, 0.1352], ["P", 0.625, 0.125, 0.1352], ["P", 0.875, 0.375, 0.1352], ["P", 0.625, 0.625, 0.1352], ["P", 0.875, 0.875, 0.1352], ["In", 0.002, 0.9985, 0.0916], ["In", 0.2392, 0.2675, 0.0879], ["In", 0.0075, 0.4949, 0.0858], ["In", 0.2525, 0.7499, 0.0909], ["In", 0.5001, 0.9984, 0.0904], ["In", 0.7543, 0.247, 0.0909], ["In", 0.504, 0.4946, 0.0914], ["In", 0.7514, 0.7515, 0.0902], ["P", 0.1308, 0.3849, 0.0325], ["P", 0.37, 0.1321, 0.0508], ["P", 0.135, 0.883, 0.0452], ["P", 0.3877, 0.6292, 0.0484], ["P", 0.6297, 0.3725, 0.045], ["P", 0.8759, 0.1181, 0.0472], ["P", 0.6324, 0.8818, 0.0443], ["P", 0.8694, 0.6209, 0.0435], ["In", 0.9761, 0.2274, 0.99], ["In", 0.2406, 0.0317, 0.0008], ["In", 0.0006, 0.7556, 0.0094], ["In", 0.2794, 0.5338, 0.9917], ["In", 0.5043, 0.2406, 0.0057], ["In", 0.7381, 0.0208, 0.9962], ["In", 0.5302, 0.7305, 0.0043], ["In", 0.7435, 0.4917, 0.9946], ["Ta", 0.0494, 0.4781, 0.7704], ["Al", 0.1558, 0.7638, 0.7677], ["Ta", 0.3086, 0.5784, 0.7572], ["Ta", 0.9448, 0.5937, 0.6161], ["Al", 0.6146, 0.8673, 0.9174], ["O", 0.325, 0.4052, 0.781], ["O", 0.4366, 0.1982, 0.7423], ["N", 0.9427, 0.5845, 0.7371], ["O", 0.3049, 0.1827, 0.8103], ["Al", 0.3203, 0.2653, 0.7641], ["N", 0.4439, 0.5632, 0.7182], ["O", 0.6321, 0.8451, 0.8222], ["O", 0.8332, 0.9107, 0.6318], ["Ta", 0.945, 0.0784, 0.5557], ["Al", 0.5346, 0.9544, 0.8326], ["O", 0.6019, 0.1213, 0.9663], ["N", 0.4414, 0.0131, 0.6402], ["N", 0.2718, 0.9723, 0.7429], ["Al", 0.8463, 0.2969, 0.8065], ["Al", 0.7038, 0.2069, 0.9356], ["O", 0.557, 0.5148, 0.8966], ["O", 0.1147, 0.5697, 0.6366], ["Al", 0.1173, 0.2605, 0.708], ["O", 0.2291, 0.0544, 0.6749], ["O", 0.5022, 0.8016, 0.9469], ["Ta", 0.4075, 0.8653, 0.7395], ["O", 0.387, 0.8498, 0.5739], ["Ta", 0.5462, 0.7403, 0.5198], ["N", 0.3327, 0.6011, 0.8168], ["Al", 0.6433, 0.3222, 0.5472], ["N", 0.7848, 0.6413, 0.6092], ["O", 0.845, 0.7411, 0.7848], ["Al", 0.906, 0.4569, 0.9316], ["O", 0.9348, 0.3541, 0.4781], ["Ta", 0.333, 0.8306, 0.9336], ["N", 0.3798, 0.9816, 0.9627], ["O", 0.3599, 0.6704, 0.6343], ["O", 0.7337, 0.2088, 0.5299], ["O", 0.024, 0.5473, 0.9307], ["O", 0.3965, 0.4602, 0.9534], ["Ta", 0.8101, 0.5752, 0.7854], ["Ta", 0.766, 0.7815, 0.8413], ["Ta", 0.4533, 0.8613, 0.6278], ["Ta", 0.4835, 0.3851, 0.9145], ["O", 0.542, 0.0598, 0.5645], ["O", 0.7251, 0.1359, 0.888], ["Ta", 0.9246, 0.7364, 0.7211], ["O", 0.7932, 0.0287, 0.5658], ["Ta", 0.8058, 0.0758, 0.6418], ["O", 0.004, 0.6556, 0.5685], ["O", 0.712, 0.2937, 0.8246], ["Ta", 0.6339, 0.5563, 0.6053], ["N", 0.1978, 0.8372, 0.8143], ["O", 0.0991, 0.0513, 0.7763], ["O", 0.9623, 0.0114, 0.5007], ["Al", 0.8225, 0.021, 0.9032], ["O", 0.5099, 0.2299, 0.8733], ["Ta", 0.6587, 0.0366, 0.5302], ["O", 0.0006, 0.7871, 0.9493], ["Al", 0.2258, 0.6566, 0.6136], ["N", 0.9064, 0.448, 0.8012], ["O", 0.1563, 0.788, 0.6182], ["Al", 0.5202, 0.131, 0.6128], ["O", 0.7871, 0.5414, 0.9319], ["O", 0.5832, 0.0861, 0.8092], ["O", 0.356, 0.9792, 0.4955], ["O", 0.2799, 0.7075, 0.9637], ["Al", 0.3142, 0.868, 0.5261], ["O", 0.1337, 0.6186, 0.782], ["N", 0.1642, 0.812, 0.5157], ["O", 0.1282, 0.2338, 0.8979], ["O", 0.8077, 0.046, 0.6964], ["O", 0.4277, 0.2436, 0.949], ["O", 0.7667, 0.7717, 0.7062], ["O", 0.0389, 0.9648, 0.664], ["Ta", 0.4538, 0.0818, 0.9266], ["Al", 0.4133, 0.5548, 0.6621], ["O", 0.6176, 0.0916, 0.4785], ["Ta", 0.0453, 0.3206, 0.8612], ["O", 0.6174, 0.6467, 0.4822], ["O", 0.2288, 0.6016, 0.5624], ["N", 0.5322, 0.9776, 0.8894], ["Al", 0.557, 0.1198, 0.7553], ["N", 0.4202, 0.2252, 0.6491], ["Al", 0.0176, 0.8755, 0.5178], ["O", 0.6627, 0.1219, 0.6311], ["O", 0.8397, 0.2446, 0.6709], ["O", 0.1595, 0.0381, 0.853], ["O", 0.7376, 0.9361, 0.9398], ["O", 0.1872, 0.3399, 0.4964], ["O", 0.5454, 0.7723, 0.7483], ["O", 0.08, 0.3366, 0.6637], ["Ta", 0.123, 0.9941, 0.7172], ["O", 0.4926, 0.0109, 0.7229], ["O", 0.9304, 0.1615, 0.6112], ["O", 0.6955, 0.4333, 0.5784], ["N", 0.5132, 0.4687, 0.6308], ["O", 0.6257, 0.3834, 0.4988], ["O", 0.6581, 0.1974, 0.733], ["O", 0.6782, 0.7435, 0.8952], ["O", 0.038, 0.1367, 0.7143], ["Al", 0.6376, 0.1867, 0.8464], ["O", 0.3004, 0.3813, 0.5705], ["N", 0.1404, 0.5711, 0.49], ["N", 0.3004, 0.7378, 0.7464], ["O", 0.1842, 0.5061, 0.7203], ["Al", 0.1179, 0.6692, 0.5329], ["N", 0.9768, 0.2192, 0.8271], ["O", 0.1948, 0.9249, 0.9276], ["O", 0.8131, 0.9192, 0.8631], ["O", 0.624, 0.6137, 0.9729], ["O", 0.8281, 0.1477, 0.957], ["Ta", 0.7472, 0.7656, 0.6471], ["O", 0.3965, 0.7548, 0.5004], ["Ta", 0.4115, 0.351, 0.6134], ["O", 0.8713, 0.2159, 0.7611], ["O", 0.5569, 0.6522, 0.5684], ["O", 0.6315, 0.3362, 0.9375], ["Al", 0.2915, 0.4574, 0.831], ["O", 0.9242, 0.4365, 0.6188], ["O", 0.4089, 0.9364, 0.8029], ["Al", 0.9448, 0.2998, 0.6392], ["Al", 0.0158, 0.1822, 0.7731], ["Al", 0.7928, 0.1856, 0.7181], ["Al", 0.6585, 0.6069, 0.9184], ["O", 0.6905, 0.5473, 0.7488], ["Al", 0.0502, 0.269, 0.4944], ["Ta", 0.018, 0.8603, 0.6251], ["O", 0.3914, 0.4848, 0.4979], ["Ta", 0.1247, 0.0647, 0.9076], ["N", 0.0537, 0.8344, 0.733], ["N", 0.0175, 0.9406, 0.5726], ["Ta", 0.2576, 0.4668, 0.523], ["O", 0.918, 0.7838, 0.4971], ["N", 0.623, 0.6481, 0.6627], ["O", 0.3594, 0.7948, 0.8798], ["O", 0.1163, 0.1211, 0.9689], ["O", 0.1005, 0.1647, 0.4602], ["O", 0.1637, 0.6885, 0.8806], ["Ta", 0.2403, 0.987, 0.805], ["O", 0.1386, 0.4323, 0.8314], ["N", 0.6407, 0.8698, 0.5168], ["O", 0.0243, 0.2099, 0.5415], ["O", 0.3226, 0.1177, 0.8944], ["O", 0.5277, 0.2739, 0.5793], ["Ta", 0.5857, 0.641, 0.7198], ["O", 0.9204, 0.3688, 0.8905], ["O", 0.913, 0.7104, 0.8678], ["O", 0.6146, 0.8449, 0.6253], ["O", 0.7332, 0.6124, 0.8329], ["Ta", 0.3744, 0.112, 0.6901], ["Al", 0.2704, 0.7235, 0.8443], ["Ta", 0.0249, 0.6889, 0.9054], ["N", 0.0797, 0.3242, 0.7563], ["N", 0.9396, 0.7252, 0.6573], ["Al", 0.3607, 0.2214, 0.8578], ["O", 0.3055, 0.4478, 0.6514], ["O", 0.2599, 0.2367, 0.7147], ["O", 0.8875, 0.3805, 0.9771], ["Al", 0.1669, 0.4636, 0.6689], ["O", 0.3523, 0.3714, 0.8703], ["O", 0.9726, 0.0357, 0.9067], ["O", 0.4141, 0.8291, 0.6833]]}, "structure_after_r2scan": {"lattice_angstrom": [[11.81, 0.0, 0.0], [0.0, 11.81, 0.0], [0.0, 0.0, 32.763]], "sites_fractional": [["In", 0.0046, 0.0171, 0.4375], ["In", 0.231, 0.2454, 0.436], ["In", 0.0008, 0.495, 0.4499], ["In", 0.2244, 0.708, 0.4571], ["In", 0.4706, 0.9852, 0.4528], ["In", 0.7459, 0.2725, 0.4667], ["In", 0.528, 0.4885, 0.4587], ["In", 0.7539, 0.7661, 0.4658], ["P", 0.1169, 0.385, 0.3967], ["P", 0.3771, 0.1251, 0.4037], ["P", 0.1282, 0.8644, 0.4076], ["P", 0.3772, 0.6139, 0.4103], ["P", 0.6352, 0.3722, 0.406], ["P", 0.8494, 0.1331, 0.4079], ["P", 0.6189, 0.8674, 0.411], ["P", 0.866, 0.6285, 0.4119], ["In", 0.9879, 0.2432, 0.3607], ["In", 0.247, 0.9948, 0.3603], ["In", 0.9946, 0.7456, 0.3625], ["In", 0.2575, 0.5069, 0.3593], ["In", 0.5052, 0.254, 0.3605], ["In", 0.7395, 0.9943, 0.3629], ["In", 0.4963, 0.7437, 0.3636], ["In", 0.7535, 0.5037, 0.3617], ["P", 0.125, 0.125, 0.3154], ["P", 0.375, 0.375, 0.3154], ["P", 0.125, 0.625, 0.3154], ["P", 0.375, 0.875, 0.3154], ["P", 0.625, 0.125, 0.3154], ["P", 0.875, 0.375, 0.3154], ["P", 0.625, 0.625, 0.3154], ["P", 0.875, 0.875, 0.3154], ["In", 0.0, 0.0, 0.2703], ["In", 0.25, 0.25, 0.2703], ["In", 0.0, 0.5, 0.2703], ["In", 0.25, 0.75, 0.2703], ["In", 0.5, 0.0, 0.2703], ["In", 0.75, 0.25, 0.2703], ["In", 0.5, 0.5, 0.2703], ["In", 0.75, 0.75, 0.2703], ["P", 0.125, 0.375, 0.2253], ["P", 0.375, 0.125, 0.2253], ["P", 0.125, 0.875, 0.2253], ["P", 0.375, 0.625, 0.2253], ["P", 0.625, 0.375, 0.2253], ["P", 0.875, 0.125, 0.2253], ["P", 0.625, 0.875, 0.2253], ["P", 0.875, 0.625, 0.2253], ["In", 0.0, 0.25, 0.1802], ["In", 0.25, 0.0, 0.1802], ["In", 0.0, 0.75, 0.1802], ["In", 0.25, 0.5, 0.1802], ["In", 0.5, 0.25, 0.1802], ["In", 0.75, 0.0, 0.1802], ["In", 0.5, 0.75, 0.1802], ["In", 0.75, 0.5, 0.1802], ["P", 0.125, 0.125, 0.1352], ["P", 0.375, 0.375, 0.1352], ["P", 0.125, 0.625, 0.1352], ["P", 0.375, 0.875, 0.1352], ["P", 0.625, 0.125, 0.1352], ["P", 0.875, 0.375, 0.1352], ["P", 0.625, 0.625, 0.1352], ["P", 0.875, 0.875, 0.1352], ["In", 0.0027, 0.9968, 0.0912], ["In", 0.2421, 0.264, 0.0875], ["In", 0.0095, 0.4914, 0.0864], ["In", 0.2542, 0.7474, 0.0907], ["In", 0.4995, 0.9988, 0.0898], ["In", 0.7545, 0.2457, 0.09], ["In", 0.5073, 0.4908, 0.091], ["In", 0.7508, 0.7524, 0.0902], ["P", 0.1276, 0.3776, 0.0318], ["P", 0.3747, 0.1337, 0.0483], ["P", 0.1363, 0.8808, 0.044], ["P", 0.3868, 0.6225, 0.0481], ["P", 0.6328, 0.3717, 0.0426], ["P", 0.8726, 0.111, 0.0467], ["P", 0.6295, 0.8778, 0.043], ["P", 0.8752, 0.6236, 0.045], ["In", 0.9695, 0.2188, 0.9892], ["In", 0.2431, 0.0293, 0.0], ["In", 0.0139, 0.7453, 0.007], ["In", 0.2796, 0.5193, 0.993], ["In", 0.5116, 0.2381, 0.001], ["In", 0.7348, 0.0128, 0.9933], ["In", 0.5291, 0.7223, 0.0041], ["In", 0.7565, 0.4997, 0.9966], ["Ta", 0.0388, 0.4493, 0.7733], ["Al", 0.1456, 0.738, 0.7673], ["Ta", 0.2968, 0.5519, 0.7565], ["Ta", 0.9325, 0.5747, 0.6163], ["Al", 0.605, 0.8505, 0.9162], ["O", 0.307, 0.3799, 0.7809], ["O", 0.4251, 0.1764, 0.741], ["N", 0.9304, 0.5609, 0.7388], ["O", 0.2961, 0.159, 0.8101], ["Al", 0.3086, 0.2398, 0.7639], ["N", 0.4325, 0.5372, 0.7167], ["O", 0.6189, 0.8237, 0.8199], ["O", 0.8233, 0.8888, 0.6297], ["Ta", 0.9375, 0.0642, 0.5552], ["Al", 0.5217, 0.932, 0.8314], ["O", 0.5982, 0.1098, 0.9625], ["N", 0.4334, 0.9929, 0.6383], ["N", 0.2554, 0.9408, 0.7446], ["Al", 0.8322, 0.27, 0.8054], ["Al", 0.7058, 0.1949, 0.9302], ["O", 0.5479, 0.5021, 0.8961], ["O", 0.1025, 0.5484, 0.637], ["Al", 0.1043, 0.2365, 0.7078], ["O", 0.2216, 0.0259, 0.6755], ["O", 0.4933, 0.7839, 0.9457], ["Ta", 0.3945, 0.8379, 0.7385], ["O", 0.3956, 0.826, 0.5695], ["Ta", 0.5294, 0.7334, 0.5225], ["N", 0.321, 0.5747, 0.816], ["Al", 0.6311, 0.3081, 0.5465], ["N", 0.7742, 0.6238, 0.6081], ["O", 0.828, 0.7191, 0.7825], ["Al", 0.8738, 0.4177, 0.9255], ["O", 0.9245, 0.3453, 0.4767], ["Ta", 0.3236, 0.8128, 0.9343], ["N", 0.3767, 0.9658, 0.9623], ["O", 0.3472, 0.6492, 0.6339], ["O", 0.7219, 0.1972, 0.5279], ["O", 0.0007, 0.4724, 0.9033], ["O", 0.3939, 0.4445, 0.9533], ["Ta", 0.7973, 0.5491, 0.7844], ["Ta", 0.7528, 0.7602, 0.8384], ["Ta", 0.4452, 0.8411, 0.6273], ["Ta", 0.475, 0.3699, 0.9125], ["O", 0.5291, 0.0464, 0.562], ["O", 0.7172, 0.1119, 0.8847], ["Ta", 0.912, 0.7129, 0.7226], ["O", 0.7848, 0.0169, 0.5634], ["Ta", 0.7954, 0.055, 0.6406], ["O", 0.9931, 0.6402, 0.5692], ["O", 0.6961, 0.2685, 0.8211], ["Ta", 0.6237, 0.5365, 0.6052], ["N", 0.1837, 0.8089, 0.8148], ["O", 0.0859, 0.0252, 0.7771], ["O", 0.959, 0.9976, 0.5004], ["Al", 0.8128, 0.9958, 0.8987], ["O", 0.4989, 0.2088, 0.8709], ["Ta", 0.6481, 0.0263, 0.5288], ["O", 0.0004, 0.7023, 0.9481], ["Al", 0.2118, 0.6365, 0.6144], ["N", 0.8917, 0.4221, 0.8023], ["O", 0.1442, 0.7688, 0.6183], ["Al", 0.509, 0.1132, 0.6113], ["O", 0.7836, 0.531, 0.9282], ["O", 0.5702, 0.0618, 0.8073], ["O", 0.3445, 0.9654, 0.4942], ["O", 0.2693, 0.6925, 0.965], ["Al", 0.3056, 0.853, 0.5249], ["O", 0.1238, 0.5925, 0.7806], ["N", 0.1549, 0.7983, 0.516], ["O", 0.1067, 0.2153, 0.8972], ["O", 0.7936, 0.0201, 0.6949], ["O", 0.4217, 0.2293, 0.9466], ["O", 0.7551, 0.749, 0.7061], ["O", 0.0276, 0.9437, 0.664], ["Ta", 0.4483, 0.0657, 0.9256], ["Al", 0.4001, 0.532, 0.6608], ["O", 0.6065, 0.0793, 0.4771], ["Ta", 0.0141, 0.3039, 0.8647], ["O", 0.6028, 0.6429, 0.4832], ["O", 0.2168, 0.5852, 0.5628], ["N", 0.5204, 0.9584, 0.8877], ["Al", 0.5438, 0.0954, 0.7539], ["N", 0.4053, 0.2021, 0.6467], ["Al", 0.0078, 0.8607, 0.5184], ["O", 0.6531, 0.1016, 0.6289], ["O", 0.8295, 0.22, 0.6714], ["O", 0.1493, 0.0148, 0.854], ["O", 0.7298, 0.9195, 0.9373], ["O", 0.1741, 0.3305, 0.4958], ["O", 0.5335, 0.7474, 0.7462], ["O", 0.0686, 0.313, 0.6635], ["Ta", 0.111, 0.9689, 0.7181], ["O", 0.476, 0.9868, 0.7223], ["O", 0.9208, 0.1434, 0.611], ["O", 0.6867, 0.4128, 0.5793], ["N", 0.4983, 0.4496, 0.6281], ["O", 0.6137, 0.3741, 0.4989], ["O", 0.6441, 0.1701, 0.7301], ["O", 0.6688, 0.7278, 0.8935], ["O", 0.0273, 0.1121, 0.7146], ["Al", 0.6246, 0.1622, 0.8443], ["O", 0.2897, 0.3641, 0.5689], ["N", 0.1317, 0.5611, 0.4895], ["N", 0.2878, 0.7107, 0.7445], ["O", 0.1735, 0.4783, 0.7202], ["Al", 0.1078, 0.6556, 0.5336], ["N", 0.966, 0.2008, 0.827], ["O", 0.1856, 0.908, 0.9293], ["O", 0.8057, 0.8977, 0.8585], ["O", 0.6271, 0.6074, 0.9726], ["O", 0.8222, 0.1406, 0.957], ["Ta", 0.7387, 0.7445, 0.6476], ["O", 0.3845, 0.7406, 0.4976], ["Ta", 0.3975, 0.3315, 0.6119], ["O", 0.8575, 0.1837, 0.7614], ["O", 0.5501, 0.6317, 0.5675], ["O", 0.625, 0.3194, 0.9328], ["Al", 0.2733, 0.4329, 0.8309], ["O", 0.9106, 0.4175, 0.6206], ["O", 0.3951, 0.9099, 0.8031], ["Al", 0.9325, 0.2798, 0.6397], ["Al", 0.0034, 0.1562, 0.7737], ["Al", 0.7803, 0.1578, 0.7178], ["Al", 0.6504, 0.593, 0.918], ["O", 0.6776, 0.5166, 0.7484], ["Al", 0.0387, 0.2587, 0.4932], ["Ta", 0.0053, 0.8407, 0.6248], ["O", 0.3786, 0.4732, 0.4959], ["Ta", 0.1122, 0.0457, 0.9083], ["N", 0.0424, 0.8096, 0.7328], ["N", 0.0064, 0.9246, 0.573], ["Ta", 0.2472, 0.4547, 0.5223], ["O", 0.9056, 0.7726, 0.4971], ["N", 0.6131, 0.6224, 0.6625], ["O", 0.3411, 0.7707, 0.8807], ["O", 0.1099, 0.1076, 0.9679], ["O", 0.0917, 0.1582, 0.4581], ["O", 0.1521, 0.6435, 0.8775], ["Ta", 0.2271, 0.9581, 0.8062], ["O", 0.1204, 0.4047, 0.8308], ["N", 0.6291, 0.8597, 0.5161], ["O", 0.0116, 0.1979, 0.5399], ["O", 0.3112, 0.1015, 0.8955], ["O", 0.5158, 0.2568, 0.5784], ["Ta", 0.5744, 0.6131, 0.7193], ["O", 0.8696, 0.3028, 0.8933], ["O", 0.9057, 0.6899, 0.8622], ["O", 0.6053, 0.8263, 0.6265], ["O", 0.7202, 0.5918, 0.8314], ["Ta", 0.3627, 0.0916, 0.6888], ["Al", 0.2589, 0.6959, 0.8444], ["Ta", 0.0094, 0.6326, 0.8976], ["N", 0.0628, 0.2997, 0.7555], ["N", 0.9274, 0.7034, 0.6578], ["Al", 0.3492, 0.2007, 0.8576], ["O", 0.2925, 0.4246, 0.6505], ["O", 0.2468, 0.2117, 0.7145], ["O", 0.8841, 0.3752, 0.9764], ["Al", 0.1543, 0.4406, 0.6688], ["O", 0.3408, 0.3511, 0.8698], ["O", 0.9608, 0.0104, 0.9078], ["O", 0.397, 0.8114, 0.6821]]}, "definitions": "The barrier for holes is the channel's valence edge less the insulator's, and that for electrons is the insulator's conduction edge less the channel's. By our own rule, the glass's valence edge passes over one filled level for every 20 anions, which in oxides usually puts it 0.2 to 0.7 eV under the highest, and with nitrogen can put it further. Its conduction edge passes over up to as many empty levels that are spread over fewer than ten atoms.", "run_times": ["r²SCAN and HSE06 on the channel's crystal in our DFT code (8 atoms): 28 s on 16 vCPUs (AMD EPYC).", "melt, quench and vibrations of the glass with PET-MAD, 6 runs (107 atoms): 2,196 to 2,547 s each on 4 vCPUs (AMD EPYC).", "r²SCAN relaxation of the glass in our DFT code, 6 runs (107 atoms): 166 to 390 s each on 16 vCPUs (AMD EPYC, Intel Xeon).", "levels of the glass in our DFT code, once with HSE06 and twice with dielectric-dependent PBE0, 6 runs (107 atoms): 155 to 775 s each on 16 vCPUs (AMD EPYC, Intel Xeon).", "melt and quench of the insulator on the channel with PET-MAD, 10 runs (251 atoms): 882 to 6,106 s each on 16 vCPUs (AMD EPYC, Intel Xeon).", "r²SCAN relaxation of the stack in our DFT code, 10 runs (251 atoms): 221 to 434 s each on 16 vCPUs (AMD EPYC)."]}